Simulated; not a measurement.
{"material": "amorphous La₀.₇Sc₀.₃O₁.₅ on InGaAs₂", "family": "amorphous insulators on silicon, germanium and other cubic channels", "design": {"channel": "InGaAs2", "host": "La", "guest": "Sc", "share": 0.3, "nitrogen": 0}, "what": "one periodic stack of amorphous La₀.₇Sc₀.₃O₁.₅ and InGaAs₂(001), with two interfaces", "formula": "Ga24In24La35Sc15As40O87", "method": "A stack is periodic, with two abrupt interfaces on InGaAs₂(001), and has no native oxide, interlayer, hydrogen or fixed charge. Both of the channel's faces end in Ga and In. The insulator has just enough extra anions to take the electrons of the faces' cut bonds. The channel is an unstrained, ordered cell of eight atoms, and not a random alloy. The insulator was melted and quenched between the faces by the learned potential PET-MAD, with every mass set to 25 u, under restraints that keep the channel whole, its back bonds free of anions, the anions apart and the film unpolarised. Then r²SCAN relaxed it for up to about eight steps at one k-point, with the channel's inner planes held, and lined up the two sides by the potentials at their atoms. The insulator's edges are medians over 6 cells of the glass alone, which PET-MAD quenched and r²SCAN relaxed. They are from PBE0 with 1/ε∞ of exact exchange, in one snapshot of PET-MAD's zero-point and 300 K vibrations. The channel's edges are HSE06's at r²SCAN's lattice, with the valence edge raised as spin–orbit coupling raises r²SCAN's. The code is our DFT code, but for the channel's lattice and spin–orbit shift and the glass's ε∞, which are VASP's.", "check_against_measurements": {"summary": "This method failed its check, against internal photoemission from one group on 12 channels and photoemission from seven groups on silicon. Between channels, a change in the insulator's conduction edge over the channel's valence edge was 0.68 eV off (root mean square), where 0.5 was allowed and predicting no change gives 0.70. A change of insulator was 0.69 eV off for electrons, against 0.64, and 0.87 for holes, against 0.92. Without silica, both were about twice as far off as predicting no change. Against internal photoemission, the conduction edges of insulators other than silica lay 0.5 eV too low on silicon, on average, and 0.5 eV too high on germanium. Barriers for holes were 0.7 eV too high on average, and Al₂O₃'s and HfO₂'s on silicon 0.9 to 2.3 eV too high. Nine of the alloy channels weren't compared, SiGe among them. The channel's gap, which the barrier for electrons subtracts, is unchecked, as are the density, the permittivity and the bonds.", "properties": {}}, "caveats": ["The potential feels no long-range field, and it sets where the ions near the interface end up, and so the interface's dipole. Melting eight pairs again in r²SCAN moved their mean barriers by up to 0.7 eV, and the standard errors leave that out.", "A stack has a gap if r²SCAN gives it over 0.3 eV at its one k-point. The others are averaged in, and the mean is unsound if they are the majority.", "By our own rule, a cell is partly crystallised if its cations' strongest Bragg peak is over half a perfect crystal's. Glassy ones have 0.15 to 0.4 of it, and some lie between.", "The hybrid's gaps of these glasses can miss those of real films by about 2 eV either way. Silica's is 9.9 eV against a measured 8.9 (Afanas'ev and Stesmans, 2000)."], "this_stack": {"electron_barrier_ev": 2.725, "hole_barrier_ev": 1.928, "r2scan_gap_at_one_k_point_ev": 1.512}, "mean_of_all_stacks": {"electron_barrier_ev": 2.641, "hole_barrier_ev": 2.011, "percent_with_a_gap": 100.0}, "partly_crystallised": false, "strongest_bragg_peak_of_the_cations": 0.303, "mean_atom_of_the_channel_faces": {"bonds_to_insulator_anions": 2.062, "bonds_to_insulator_cations": 0.25, "bonds_along_the_face": 0.0, "share_with_under_four_bonds": 0.0}, "largest_force_left_ev_angstrom": 0.112, "quench_ps": 13.8, "structure_from_learned_potential": {"lattice_angstrom": [[11.782, 0.0, 0.0], [0.0, 11.782, 0.0], [0.0, 0.0, 32.619]], "sites_fractional": [["Ga", 0.9997, 0.0015, 0.4429], ["In", 0.2201, 0.2151, 0.4492], ["Ga", 0.0303, 0.4852, 0.4487], ["In", 0.2228, 0.7346, 0.4573], ["Ga", 0.5091, 0.0279, 0.4586], ["In", 0.742, 0.2049, 0.451], ["Ga", 0.4792, 0.5079, 0.4598], ["In", 0.8021, 0.7848, 0.4527], ["As", 0.1288, 0.366, 0.3996], ["As", 0.388, 0.1247, 0.4082], ["As", 0.1165, 0.8671, 0.4048], ["As", 0.3797, 0.6331, 0.4107], ["As", 0.6113, 0.3726, 0.4166], ["As", 0.8855, 0.1246, 0.3994], ["As", 0.6189, 0.874, 0.4137], ["As", 0.8942, 0.6174, 0.4113], ["Ga", 0.9998, 0.2512, 0.3574], ["In", 0.2523, 0.9981, 0.3613], ["Ga", 0.9989, 0.7445, 0.3606], ["In", 0.2589, 0.5083, 0.36], ["Ga", 0.5027, 0.2563, 0.3636], ["In", 0.7419, 0.9923, 0.3607], ["Ga", 0.5041, 0.7537, 0.3641], ["In", 0.7446, 0.4958, 0.3656], ["As", 0.1151, 0.125, 0.316], ["As", 0.385, 0.375, 0.316], ["As", 0.1151, 0.625, 0.316], ["As", 0.385, 0.875, 0.316], ["As", 0.6151, 0.125, 0.316], ["As", 0.885, 0.375, 0.316], ["As", 0.6151, 0.625, 0.316], ["As", 0.885, 0.875, 0.316], ["Ga", 0.0, 0.0, 0.2709], ["In", 0.25, 0.25, 0.2709], ["Ga", 0.0, 0.5, 0.2709], ["In", 0.25, 0.75, 0.2709], ["Ga", 0.5, 0.0, 0.2709], ["In", 0.75, 0.25, 0.2709], ["Ga", 0.5, 0.5, 0.2709], ["In", 0.75, 0.75, 0.2709], ["As", 0.1151, 0.375, 0.2257], ["As", 0.385, 0.125, 0.2257], ["As", 0.1151, 0.875, 0.2257], ["As", 0.385, 0.625, 0.2257], ["As", 0.6151, 0.375, 0.2257], ["As", 0.885, 0.125, 0.2257], ["As", 0.6151, 0.875, 0.2257], ["As", 0.885, 0.625, 0.2257], ["Ga", 0.0, 0.25, 0.1806], ["In", 0.25, 0.0, 0.1806], ["Ga", 0.0, 0.75, 0.1806], ["In", 0.25, 0.5, 0.1806], ["Ga", 0.5, 0.25, 0.1806], ["In", 0.75, 0.0, 0.1806], ["Ga", 0.5, 0.75, 0.1806], ["In", 0.75, 0.5, 0.1806], ["As", 0.1151, 0.125, 0.1354], ["As", 0.385, 0.375, 0.1354], ["As", 0.1151, 0.625, 0.1354], ["As", 0.385, 0.875, 0.1354], ["As", 0.6151, 0.125, 0.1354], ["As", 0.885, 0.375, 0.1354], ["As", 0.6151, 0.625, 0.1354], ["As", 0.885, 0.875, 0.1354], ["Ga", 0.0025, 0.0011, 0.0911], ["In", 0.2521, 0.2514, 0.089], ["Ga", 0.001, 0.4948, 0.0912], ["In", 0.2551, 0.7478, 0.0898], ["Ga", 0.5073, 0.9982, 0.0889], ["In", 0.7577, 0.2414, 0.0901], ["Ga", 0.4962, 0.4998, 0.0902], ["In", 0.7493, 0.7508, 0.089], ["As", 0.1163, 0.3807, 0.0428], ["As", 0.3989, 0.13, 0.0439], ["As", 0.1254, 0.8834, 0.0457], ["As", 0.3816, 0.622, 0.0405], ["As", 0.6192, 0.3723, 0.049], ["As", 0.8889, 0.1131, 0.042], ["As", 0.6322, 0.8817, 0.0376], ["As", 0.8777, 0.6089, 0.0461], ["Ga", 0.0117, 0.2384, 0.0005], ["In", 0.25, 0.0255, 0.9992], ["Ga", 0.0017, 0.7432, 0.0128], ["In", 0.214, 0.5368, 0.994], ["Ga", 0.5229, 0.2574, 0.9982], ["In", 0.8152, 0.9592, 0.9864], ["Ga", 0.5181, 0.7358, 1.0], ["In", 0.7237, 0.5014, 0.9984], ["O", 0.1753, 0.4814, 0.5626], ["O", 0.9082, 0.6179, 0.9081], ["O", 0.6299, 0.6361, 0.5751], ["La", 0.7535, 0.4584, 0.83], ["La", 0.5571, 0.8049, 0.5221], ["O", 0.6114, 0.178, 0.9613], ["O", 0.4351, 0.8843, 0.6437], ["O", 0.1412, 0.5754, 0.4778], ["O", 0.7198, 0.9488, 0.8225], ["O", 0.127, 0.1461, 0.9777], ["Sc", 0.3196, 0.0846, 0.8736], ["La", 0.5936, 0.02, 0.6247], ["O", 0.4234, 0.9788, 0.7382], ["O", 0.667, 0.8738, 0.6708], ["Sc", 0.0054, 0.2157, 0.5177], ["La", 0.6438, 0.5057, 0.6296], ["La", 0.3423, 0.7954, 0.8977], ["O", 0.1337, 0.5751, 0.7068], ["Sc", 0.9182, 0.4397, 0.594], ["O", 0.8407, 0.9521, 0.7437], ["O", 0.1195, 0.4369, 0.8468], ["O", 0.3626, 0.0933, 0.8143], ["O", 0.435, 0.1193, 0.6649], ["O", 0.8233, 0.5964, 0.6231], ["Sc", 0.4909, 0.5529, 0.5474], ["Sc", 0.3149, 0.9937, 0.6599], ["La", 0.0978, 0.1804, 0.6147], ["O", 0.2107, 0.3595, 0.7004], ["O", 0.1831, 0.8835, 0.6741], ["O", 0.8897, 0.3427, 0.8637], ["Sc", 0.0808, 0.2489, 0.7246], ["Sc", 0.8331, 0.9329, 0.869], ["Sc", 0.7983, 0.6677, 0.5624], ["O", 0.0121, 0.4332, 0.6446], ["La", 0.8369, 0.9626, 0.546], ["La", 0.2731, 0.2721, 0.9391], ["O", 0.388, 0.5919, 0.8828], ["La", 0.1043, 0.8325, 0.83], ["O", 0.0428, 0.0603, 0.5561], ["O", 0.0422, 0.3698, 0.4884], ["O", 0.8412, 0.0542, 0.9332], ["La", 0.3963, 0.2988, 0.5699], ["O", 0.3945, 0.2593, 0.8827], ["O", 0.3802, 0.4521, 0.5024], ["La", 0.6904, 0.2443, 0.5532], ["O", 0.5947, 0.4473, 0.7843], ["O", 0.2173, 0.1155, 0.6994], ["La", 0.4691, 0.2832, 0.8104], ["O", 0.198, 0.6498, 0.7974], ["O", 0.1931, 0.453, 0.9387], ["O", 0.3558, 0.464, 0.8122], ["O", 0.7533, 0.4073, 0.6945], ["O", 0.418, 0.244, 0.7376], ["O", 0.2102, 0.9485, 0.875], ["O", 0.4117, 0.711, 0.5526], ["La", 0.5438, 0.9946, 0.9408], ["O", 0.4611, 0.9799, 0.8803], ["O", 0.8992, 0.924, 0.4753], ["O", 0.8439, 0.1888, 0.5054], ["La", 0.5162, 0.4354, 0.9077], ["La", 0.1995, 0.4846, 0.6412], ["O", 0.1627, 0.9387, 0.7674], ["La", 0.7702, 0.2466, 0.9172], ["O", 0.7038, 0.8752, 0.9096], ["La", 0.2018, 0.7459, 0.7266], ["O", 0.9744, 0.1509, 0.7605], ["O", 0.9105, 0.8116, 0.9727], ["O", 0.5902, 0.7653, 0.7754], ["La", 0.9407, 0.5273, 0.7075], ["O", 0.7164, 0.4362, 0.9392], ["La", 0.7919, 0.097, 0.7846], ["O", 0.9498, 0.9396, 0.6494], ["O", 0.5641, 0.3986, 0.5618], ["O", 0.2378, 0.244, 0.515], ["O", 0.1005, 0.669, 0.976], ["O", 0.9903, 0.2912, 0.5722], ["O", 0.7647, 0.1159, 0.5997], ["O", 0.5227, 0.1641, 0.5763], ["La", 0.0836, 0.6544, 0.5456], ["O", 0.7587, 0.7682, 0.5132], ["O", 0.5936, 0.1307, 0.781], ["Sc", 0.6716, 0.5055, 0.7334], ["La", 0.0095, 0.4466, 0.9082], ["Sc", 0.3258, 0.2426, 0.6849], ["La", 0.3643, 0.7115, 0.6193], ["La", 0.0129, 0.9875, 0.7148], ["O", 0.1548, 0.6936, 0.8845], ["O", 0.1804, 0.8175, 0.513], ["O", 0.6368, 0.5864, 0.864], ["O", 0.9082, 0.8118, 0.8274], ["O", 0.6238, 0.1082, 0.4829], ["O", 0.9138, 0.5529, 0.5467], ["Sc", 0.2748, 0.0737, 0.7619], ["La", 0.7974, 0.7786, 0.7732], ["O", 0.9912, 0.8779, 0.8958], ["O", 0.6282, 0.621, 0.6914], ["O", 0.4024, 0.7906, 0.8328], ["O", 0.5558, 0.6069, 0.4926], ["O", 0.1663, 0.6885, 0.6103], ["Sc", 0.2347, 0.5599, 0.852], ["La", 0.0884, 0.8771, 0.6106], ["O", 0.1611, 0.1864, 0.8822], ["O", 0.6618, 0.9079, 0.5698], ["O", 0.4597, 0.8168, 0.9565], ["O", 0.9167, 0.0833, 0.8518], ["La", 0.7234, 0.6869, 0.9168], ["La", 0.0472, 0.2452, 0.8245], ["La", 0.2073, 0.4558, 0.7636], ["O", 0.268, 0.2876, 0.6249], ["O", 0.9498, 0.2908, 0.9518], ["La", 0.0444, 0.0575, 0.914], ["O", 0.9302, 0.7345, 0.7141], ["O", 0.2403, 0.0168, 0.6024], ["O", 0.3604, 0.6855, 0.6958], ["La", 0.8249, 0.7849, 0.6562], ["O", 0.9953, 0.1776, 0.6756], ["O", 0.7709, 0.362, 0.606], ["La", 0.4862, 0.6218, 0.8154], ["La", 0.2356, 0.0038, 0.5257], ["Sc", 0.2062, 0.4226, 0.5094], ["O", 0.8002, 0.5634, 0.7664], ["Sc", 0.5265, 0.1189, 0.7228], ["La", 0.5167, 0.944, 0.811], ["O", 0.6676, 0.1285, 0.6895], ["O", 0.6325, 0.3285, 0.8634], ["O", 0.4182, 0.9588, 0.497], ["O", 0.619, 0.6349, 0.9752], ["O", 0.0192, 0.3895, 0.753], ["La", 0.5249, 0.7935, 0.7072], ["Sc", 0.0219, 0.7329, 0.9234], ["O", 0.0995, 0.0954, 0.4731], ["O", 0.4369, 0.3557, 0.967], ["La", 0.8053, 0.2295, 0.6609], ["O", 0.3322, 0.0607, 0.9433], ["O", 0.9202, 0.7918, 0.5778], ["O", 0.1911, 0.2288, 0.7751], ["O", 0.412, 0.5177, 0.609]]}, "structure_after_r2scan": {"lattice_angstrom": [[11.782, 0.0, 0.0], [0.0, 11.782, 0.0], [0.0, 0.0, 32.619]], "sites_fractional": [["Ga", 0.9958, 0.0037, 0.4433], ["In", 0.2134, 0.2207, 0.4509], ["Ga", 0.0246, 0.4902, 0.4489], ["In", 0.2213, 0.7401, 0.4611], ["Ga", 0.4972, 0.0314, 0.4581], ["In", 0.7361, 0.2017, 0.4503], ["Ga", 0.4727, 0.5093, 0.4577], ["In", 0.7939, 0.7907, 0.4519], ["As", 0.1246, 0.3692, 0.4], ["As", 0.3806, 0.1318, 0.4081], ["As", 0.1149, 0.8675, 0.4061], ["As", 0.3747, 0.6393, 0.4105], ["As", 0.6075, 0.3712, 0.416], ["As", 0.884, 0.1278, 0.399], ["As", 0.6124, 0.8774, 0.4125], ["As", 0.8904, 0.6225, 0.4113], ["Ga", 0.0005, 0.2524, 0.3576], ["In", 0.251, 0.9976, 0.3624], ["Ga", 0.9992, 0.7454, 0.3613], ["In", 0.2579, 0.5082, 0.3608], ["Ga", 0.5014, 0.2558, 0.3634], ["In", 0.7422, 0.993, 0.3611], ["Ga", 0.5028, 0.7537, 0.3639], ["In", 0.7439, 0.4956, 0.3664], ["As", 0.1151, 0.125, 0.316], ["As", 0.385, 0.375, 0.316], ["As", 0.1151, 0.625, 0.316], ["As", 0.385, 0.875, 0.316], ["As", 0.6151, 0.125, 0.316], ["As", 0.885, 0.375, 0.316], ["As", 0.6151, 0.625, 0.316], ["As", 0.885, 0.875, 0.316], ["Ga", 0.0, 0.0, 0.2709], ["In", 0.25, 0.25, 0.2709], ["Ga", 0.0, 0.5, 0.2709], ["In", 0.25, 0.75, 0.2709], ["Ga", 0.5, 0.0, 0.2709], ["In", 0.75, 0.25, 0.2709], ["Ga", 0.5, 0.5, 0.2709], ["In", 0.75, 0.75, 0.2709], ["As", 0.1151, 0.375, 0.2257], ["As", 0.385, 0.125, 0.2257], ["As", 0.1151, 0.875, 0.2257], ["As", 0.385, 0.625, 0.2257], ["As", 0.6151, 0.375, 0.2257], ["As", 0.885, 0.125, 0.2257], ["As", 0.6151, 0.875, 0.2257], ["As", 0.885, 0.625, 0.2257], ["Ga", 0.0, 0.25, 0.1806], ["In", 0.25, 0.0, 0.1806], ["Ga", 0.0, 0.75, 0.1806], ["In", 0.25, 0.5, 0.1806], ["Ga", 0.5, 0.25, 0.1806], ["In", 0.75, 0.0, 0.1806], ["Ga", 0.5, 0.75, 0.1806], ["In", 0.75, 0.5, 0.1806], ["As", 0.1151, 0.125, 0.1354], ["As", 0.385, 0.375, 0.1354], ["As", 0.1151, 0.625, 0.1354], ["As", 0.385, 0.875, 0.1354], ["As", 0.6151, 0.125, 0.1354], ["As", 0.885, 0.375, 0.1354], ["As", 0.6151, 0.625, 0.1354], ["As", 0.885, 0.875, 0.1354], ["Ga", 0.9974, 0.0049, 0.09], ["In", 0.2496, 0.2535, 0.0888], ["Ga", 0.9992, 0.4961, 0.0907], ["In", 0.2562, 0.7467, 0.0896], ["Ga", 0.5063, 0.9984, 0.0887], ["In", 0.7586, 0.2394, 0.0891], ["Ga", 0.4951, 0.5006, 0.0898], ["In", 0.7485, 0.7514, 0.0887], ["As", 0.1123, 0.3798, 0.0425], ["As", 0.3957, 0.1307, 0.0448], ["As", 0.1254, 0.8857, 0.0478], ["As", 0.3785, 0.6182, 0.0402], ["As", 0.616, 0.3715, 0.0495], ["As", 0.8763, 0.1051, 0.0397], ["As", 0.6282, 0.8832, 0.0389], ["As", 0.8749, 0.609, 0.0458], ["Ga", 0.001, 0.2362, 0.0019], ["In", 0.2428, 0.0285, 0.0007], ["Ga", 0.0032, 0.7463, 0.0156], ["In", 0.2095, 0.5352, 0.9929], ["Ga", 0.5134, 0.2605, 0.9985], ["In", 0.7943, 0.9444, 0.9783], ["Ga", 0.5125, 0.7405, 0.0016], ["In", 0.7155, 0.5034, 0.9985], ["O", 0.1693, 0.4896, 0.5623], ["O", 0.8978, 0.6176, 0.9132], ["O", 0.6118, 0.6429, 0.5726], ["La", 0.737, 0.4489, 0.8264], ["La", 0.5439, 0.8062, 0.5192], ["O", 0.5994, 0.1823, 0.9607], ["O", 0.4075, 0.8875, 0.6421], ["O", 0.1343, 0.5818, 0.4776], ["O", 0.6961, 0.95, 0.8292], ["O", 0.1176, 0.1456, 0.9793], ["Sc", 0.3042, 0.0809, 0.8743], ["La", 0.5656, 0.0231, 0.6225], ["O", 0.3938, 0.9789, 0.7354], ["O", 0.6373, 0.8736, 0.6696], ["Sc", 0.9924, 0.2206, 0.5186], ["La", 0.6227, 0.5085, 0.6274], ["La", 0.3293, 0.7919, 0.8995], ["O", 0.1047, 0.5809, 0.7101], ["Sc", 0.8988, 0.4469, 0.5939], ["O", 0.8151, 0.9547, 0.7464], ["O", 0.1045, 0.4359, 0.8477], ["O", 0.3426, 0.0892, 0.8145], ["O", 0.4076, 0.1247, 0.6645], ["O", 0.8025, 0.6008, 0.622], ["Sc", 0.4782, 0.5552, 0.544], ["Sc", 0.2909, 0.9977, 0.6619], ["La", 0.0788, 0.1933, 0.6161], ["O", 0.1884, 0.3658, 0.7044], ["O", 0.1528, 0.8932, 0.6763], ["O", 0.8746, 0.3416, 0.8649], ["Sc", 0.0572, 0.2544, 0.7268], ["Sc", 0.8218, 0.9323, 0.8711], ["Sc", 0.7816, 0.6739, 0.5612], ["O", 0.9957, 0.4418, 0.6439], ["La", 0.8169, 0.9702, 0.5453], ["La", 0.2576, 0.2721, 0.9392], ["O", 0.3796, 0.589, 0.8851], ["La", 0.0859, 0.8267, 0.8316], ["O", 0.0256, 0.0704, 0.5555], ["O", 0.0349, 0.3748, 0.4879], ["O", 0.833, 0.0585, 0.9309], ["La", 0.3762, 0.31, 0.5729], ["O", 0.3794, 0.2558, 0.8838], ["O", 0.3705, 0.4564, 0.4991], ["La", 0.6688, 0.2474, 0.5512], ["O", 0.5721, 0.4392, 0.7835], ["O", 0.1927, 0.121, 0.7017], ["La", 0.4472, 0.2807, 0.8088], ["O", 0.1797, 0.6521, 0.8006], ["O", 0.1855, 0.4584, 0.9363], ["O", 0.3368, 0.4647, 0.8141], ["O", 0.7277, 0.4074, 0.6922], ["O", 0.4017, 0.2466, 0.7374], ["O", 0.1961, 0.9436, 0.8777], ["O", 0.3921, 0.7097, 0.5459], ["La", 0.5256, 0.9991, 0.9418], ["O", 0.4477, 0.9776, 0.8811], ["O", 0.8898, 0.9297, 0.4741], ["O", 0.8307, 0.1924, 0.5052], ["La", 0.5026, 0.4262, 0.9067], ["La", 0.1823, 0.4949, 0.6462], ["O", 0.1391, 0.937, 0.7688], ["La", 0.7612, 0.2477, 0.9181], ["O", 0.7052, 0.8733, 0.9224], ["La", 0.1786, 0.7504, 0.7261], ["O", 0.9505, 0.154, 0.7621], ["O", 0.9194, 0.8182, 0.9752], ["O", 0.5664, 0.7674, 0.7735], ["La", 0.9124, 0.5295, 0.7067], ["O", 0.7011, 0.4413, 0.9391], ["La", 0.7715, 0.0953, 0.7888], ["O", 0.9224, 0.9497, 0.6498], ["O", 0.5478, 0.4024, 0.5608], ["O", 0.2283, 0.2504, 0.5161], ["O", 0.1002, 0.6711, 0.9786], ["O", 0.9746, 0.3003, 0.5717], ["O", 0.7415, 0.1171, 0.5969], ["O", 0.4992, 0.1697, 0.5749], ["La", 0.0701, 0.6578, 0.5461], ["O", 0.7465, 0.775, 0.5115], ["O", 0.5737, 0.1265, 0.779], ["Sc", 0.6419, 0.4996, 0.7314], ["La", 0.996, 0.4472, 0.9088], ["Sc", 0.3017, 0.2476, 0.6873], ["La", 0.3466, 0.7144, 0.6141], ["La", 0.9875, 0.9936, 0.7156], ["O", 0.1433, 0.6905, 0.8872], ["O", 0.1659, 0.8255, 0.5146], ["O", 0.6297, 0.5837, 0.8606], ["O", 0.8857, 0.8071, 0.8286], ["O", 0.6167, 0.1056, 0.4818], ["O", 0.8987, 0.5601, 0.5462], ["Sc", 0.2506, 0.07, 0.7624], ["La", 0.7742, 0.7763, 0.7733], ["O", 0.9767, 0.8718, 0.8964], ["O", 0.592, 0.614, 0.6904], ["O", 0.389, 0.787, 0.8347], ["O", 0.553, 0.6054, 0.49], ["O", 0.1471, 0.699, 0.6102], ["Sc", 0.2235, 0.5557, 0.8561], ["La", 0.0648, 0.8869, 0.6118], ["O", 0.1472, 0.1808, 0.8838], ["O", 0.6411, 0.9092, 0.5683], ["O", 0.4461, 0.8192, 0.9592], ["O", 0.9076, 0.0757, 0.8518], ["La", 0.7117, 0.6771, 0.9161], ["La", 0.0304, 0.2399, 0.8265], ["La", 0.1753, 0.4631, 0.7683], ["O", 0.2481, 0.3008, 0.6282], ["O", 0.9393, 0.2951, 0.9541], ["La", 0.0361, 0.0497, 0.9163], ["O", 0.8962, 0.7348, 0.7128], ["O", 0.2165, 0.0262, 0.6044], ["O", 0.3279, 0.6848, 0.6904], ["La", 0.7995, 0.7927, 0.6542], ["O", 0.9737, 0.1869, 0.6765], ["O", 0.7532, 0.3646, 0.6042], ["La", 0.4707, 0.6196, 0.8157], ["La", 0.2215, 0.012, 0.5276], ["Sc", 0.1973, 0.4297, 0.5092], ["O", 0.7703, 0.5624, 0.7637], ["Sc", 0.504, 0.118, 0.7211], ["La", 0.4971, 0.9426, 0.8105], ["O", 0.6383, 0.1314, 0.6845], ["O", 0.6197, 0.3217, 0.8626], ["O", 0.404, 0.9602, 0.4949], ["O", 0.6166, 0.6416, 0.9776], ["O", 0.9903, 0.3928, 0.7549], ["La", 0.4967, 0.7899, 0.7048], ["Sc", 0.0133, 0.7326, 0.9268], ["O", 0.0932, 0.1002, 0.4732], ["O", 0.4227, 0.3561, 0.9683], ["La", 0.7822, 0.2286, 0.6585], ["O", 0.3202, 0.0626, 0.9442], ["O", 0.8989, 0.7994, 0.5783], ["O", 0.1699, 0.2288, 0.7768], ["O", 0.4019, 0.5231, 0.6072]]}, "definitions": "The barrier for holes is the channel's valence edge less the insulator's, and that for electrons is the insulator's conduction edge less the channel's. By our own rule, the glass's valence edge passes over one filled level for every 20 anions, which in oxides usually puts it 0.2 to 0.7 eV under the highest, and with nitrogen can put it further. Its conduction edge passes over up to as many empty levels that are spread over fewer than ten atoms.", "run_times": ["r²SCAN and HSE06 on the channel's crystal in our DFT code (8 atoms): 279 s on 16 vCPUs (AMD EPYC).", "melt, quench and vibrations of the glass with PET-MAD, 6 runs (100 atoms): 1,691 to 1,967 s each on 4 vCPUs (AMD EPYC).", "r²SCAN relaxation of the glass in our DFT code, 6 runs (100 atoms): 163 to 811 s each on 16 vCPUs (AMD EPYC, Intel Xeon).", "levels of the glass in our DFT code, once with HSE06 and twice with dielectric-dependent PBE0, 6 runs (100 atoms): 260 to 1,423 s each on 16 vCPUs (AMD EPYC, Intel Xeon).", "melt and quench of the insulator on the channel with PET-MAD, 10 runs (225 atoms): 645 to 1,132 s each on 16 vCPUs (AMD EPYC, Intel Xeon).", "r²SCAN relaxation of the stack in our DFT code, 10 runs (225 atoms): 244 to 1,208 s each on 16 vCPUs (AMD EPYC, Intel Xeon)."]}